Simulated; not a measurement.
{"formula": "TiRuIrIn", "space_group": "F-43m", "property": "Seebeck coefficient against doping and temperature", "of": {"carriers": "holes"}, "method": {"name": "Boltzmann equation at a constant relaxation time, on r²SCAN's bands with spin–orbit coupling", "program": "The DFT code and BoltzTraP2 26.3.1", "known_error": "In our tests on six undoped semimetals at 300 K, it had the wrong sign in four, and missed the measured coefficients by 9 to 177 μV/K. In later tests with the DFT code on ScAs and WSi₂, whose bands overlap by over 1 eV, it had the right signs, and missed their small coefficients by up to 7 μV/K. Our only test on a doped crystal whose bands overlap by over 0.1 eV in r²SCAN was Cu₃SbSe₄, which is really a semiconductor, and there it missed measured coefficients by up to 340 μV/K."}, "notes": ["BoltzTraP2 interpolated the bands from 467 k-points that symmetry leaves distinct, and misses further points near the edges by about 2 meV.", "In an intermetallic compound of a transition metal, HSE06 can make the gap far too wide.", "Each mass is that of one parabolic band with as many holes and the same conductivity or Seebeck coefficient. Those are of the holes alone, and count the undoped crystal's own among them.", "While one sign of carrier conducts, the coefficient depends on how the relaxation time changes with energy, and not on its length. The second set of values has scattering in proportion to the density of states, which in doped crystals missed measurements by more, nearly always falling short, and sometimes had the wrong sign. Among undoped semimetals it had the measured sign in CoSi, NbP, NbAs, TaAs and ScAs, but on r²SCAN's bands not in Fe₂VAl.", "Doping only moves the Fermi level in the static crystal's bands, which is crude at 10²¹ per cm³. Phonon drag and polarons are left out, and whether the crystal can be so doped or so heated isn't calculated."], "caution": "Some of these results are doubtful; see the notes after them.", "values": {"net_doping_per_cm3": [1e+18, 1e+19, 1e+20, 1e+21], "seebeck_coefficient_microvolt_per_K": {"300 K": [-28, -24, 15, 19], "600 K": [-9, -6, 19, 37], "900 K": [9, 11, 25, 54]}, "seebeck_coefficient_with_scattering_by_density_of_states_microvolt_per_K": {"300 K": [88, 86, 57, 2], "600 K": [71, 70, 58, 5], "900 K": [64, 64, 57, 10]}, "conductivity_over_relaxation_time_1e18_per_ohm_m_s": {"300 K": [16, 16, 17, 74], "600 K": [24, 24, 25, 73], "900 K": [33, 33, 34, 72]}, "undoped_seebeck_coefficient_microvolt_per_K": {"300 K": -28, "600 K": -9, "900 K": 9}, "undoped_seebeck_coefficient_with_scattering_by_density_of_states_microvolt_per_K": {"300 K": 88, "600 K": 71, "900 K": 64}, "undoped_conductivity_over_relaxation_time_1e18_per_ohm_m_s": {"300 K": 16, "600 K": 24, "900 K": 33}, "undoped_carriers_of_each_sign_per_cm3": {"300 K": 1e+20, "600 K": 1.7e+20, "900 K": 2.7e+20}, "fermi_level_below_the_valence_band_top_eV": {"300 K": [0.15, 0.15, 0.18, 0.56], "600 K": [0.2, 0.2, 0.22, 0.55], "900 K": [0.24, 0.25, 0.27, 0.54]}, "conductivity_mass_in_electron_masses": {"300 K": [0.26, 0.26, 0.26, 0.38], "600 K": [0.28, 0.28, 0.28, 0.38], "900 K": [0.3, 0.3, 0.31, 0.39]}, "seebeck_mass_in_electron_masses": {"300 K": [0.54, 0.54, 0.53, 0.62], "600 K": [0.54, 0.54, 0.55, 0.62], "900 K": [0.56, 0.56, 0.57, 0.63]}, "highest_power_factor_over_relaxation_time_1e10_W_per_m_K2_s": {"300 K": 3.9, "600 K": 12, "900 K": 21}, "doping_at_that_power_factor_per_cm3": {"300 K": 3e+20, "600 K": 5e+20, "900 K": 9e+20}, "seebeck_coefficient_at_that_power_factor_microvolt_per_K": {"300 K": 37, "600 K": 50, "900 K": 57}, "overlap_of_these_bands_eV": 0.15}, "structure": {"cell": {"a": 6.279}, "sites": [["Ti", "4a", 0, 0, 0], ["Ru", "4c", 0.25, 0.25, 0.25], ["Ir", "4d", 0.75, 0.75, 0.75], ["In", "4b", 0.5, 0.5, 0.5]], "relaxed_in": "r²SCAN", "starting_structure": "a calculated one from the Alexandria database"}, "ground_state": {"method": "r²SCAN", "program": "dft", "energy_above_hull_meV_per_atom": 0, "magnetic_order": "none"}, "notes_on_the_results": {"notes": ["The undoped crystal's own electrons and holes change the coefficient by 10 μV/K or more up to 10²⁰ per cm³ at 300 K, up to 10²⁰ at 600 K and up to 10²⁰ at 900 K, and the second set's often at heavier doping and lower temperature too. Those values, of which some even have their sign reversed, hang on the overlap, and on giving electrons and holes the same relaxation time. HSE06 gives these bands a gap of 0.26 eV.", "The bands have an overlap of 0.15 eV, against an overlap of 0.18 eV without spin–orbit coupling. A narrow gap or an overlap can change much with the method, and these results with it.", "Within 0.3 eV of their top, the valence bands have maxima at a point near k = (0.05, 0, 0) (one valley) and at a point near k = (0.03, 0.03, 0) (one valley, in one spin–orbit branch, 0.10 eV lower). Here k is in the reciprocal axes of the conventional cell. Valleys with a barrier of under 15 meV between them count as one. Where the coupling parts the spins, a valley that is named for a point may lie beside it.", "If the real crystal has a gap, even HSE06 may leave it too narrow or closed, since the structure was relaxed without one, which can move the bonds that set it.", "The undoped values hang on the overlap, and the coefficient above all on the assumption that electrons and holes have the same relaxation time. At 300 and 600 K the two sets disagree even in its sign, so the bands alone don't settle it.", "The highest power factor is sought among the dopings of 10¹⁷ to 10²¹ per cm³ that give the coefficient the carriers' own sign, and leave the Fermi level within 0.5 eV of the overlap. At 300, 600 and 900 K its coefficient is under 100 μV/K in size, so the carriers' own conduction of heat would leave a poor thermoelectric.", "The remaining notes are on the crystal's structure and ground state.", "The ground state's bands, in r²SCAN, touch or overlap only slightly, and that functional can close a real gap."]}, "run_times": {"this_property": ["r²SCAN+SOC single point with band energies (4 atoms, 1,024 k-points, bands at 35 k-points): 33 s on 4 vCPUs (Intel Xeon).", "r²SCAN+SOC single point with band energies, 3 runs (4 atoms, 1,024 k-points): from 5 s (bands at 106 k-points) to 20 s (bands at 129 k-points) on 16 vCPUs, summing to 32 s.", "BoltzTraP2, band interpolation and Boltzmann transport (4 atoms, 14 bands, 467 irreducible k-points): 38 s on 4 vCPUs (AMD EPYC).", "BoltzTraP2, band interpolation and search for valleys (4 atoms, 14 bands, 467 irreducible k-points): 44 s on 4 vCPUs (AMD EPYC).", "Together these used 16 vCPU-minutes."]}}